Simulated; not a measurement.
{"formula": "In3AlSb4", "space_group": "I-42m", "property": "point defect", "of": {"defect": "C on Sb's site"}, "method": {"name": "HSE06 supercell at one k-point, with the atoms held where r²SCAN+rVV10 left them after a search in PBEsol, and corrected for its size", "program": "VASP 6.6.1, with our DFT code for the band gap and the permittivities, and pydefect 0.10.1 for the correction", "known_error": "Only two deep acceptors' levels were checked, which were 0.06 and 0.13 eV deeper than measured."}, "notes": ["Charges from +1 to −1 were calculated, in a supercell of 48 atoms whose images lie 12.0 Å apart. There, at one mean-value k-point, away from Γ, VASP relaxed nine defect structures with PBEsol, and then, with r²SCAN+rVV10, the best at each charge that the defect held. A relaxation stops, often at its first step in the second functional, once it is predicted to gain under 4 meV more in the first or 8 meV in the second, and that gain is counted. One that runs out of steps may have up to 50 meV left. The size correction (after Kumagai and Oba) uses a static permittivity of 15.1 to 15.2 by axis.", "Only the nearest neighbours are listed, so longer bonds may be left out.", "A shallow level's depth isn't the hybrid's own, since the model takes its mass and permittivity from the study in r²SCAN.", "The remaining notes are on the crystal's structure and ground state.", "Without spin–orbit coupling, a narrow gap in r²SCAN+rVV10 of a compound of Sb, Te, Hg or Tl can be too wide as well as too narrow.", "With spin–orbit coupling a gap in r²SCAN+rVV10 is usually too narrow, so it needn't be nearer the real one than the gap without."], "caution": "Some of these results are doubtful; see the notes after them.", "values": {"host_band_gap_eV": 0.83, "stable_charges": [0, -1], "transition_levels": [{"charges": "0/-1", "above_valence_band_eV": 0.02, "below_conduction_band_eV": 0.81, "kind": "shallow acceptor"}]}, "structure": {"cell": {"a": 6.425, "c": 12.845}, "sites": [["In", "2a", 0, 0, 0], ["In", "4d", 0, 0.5, 0.25], ["Al", "2b", 0, 0, 0.5], ["Sb", "8i", 0.2395, 0.2395, 0.3792]], "relaxed_in": "r²SCAN+rVV10", "starting_structure": "a guess, made by putting other elements into another crystal's structure, and relaxing or resizing it with learned potentials"}, "ground_state": {"method": "r²SCAN+rVV10", "program": "our DFT code", "energy_above_hull_meV_per_atom": 1, "magnetic_order": "none"}, "notes_on_the_results": {"notes": ["VASP then ran HSE06 on two of the defect's structures and on the perfect cell, with the atoms held. Those are the states that were stable in r²SCAN or might become so, and the hybrid hasn't tested any other charge. The valence-band top is the perfect cell's highest level, moved by r²SCAN's step from its k-point to the true top, and the gap of 0.8 eV is HSE06's by our DFT code. These values leave out spin–orbit coupling, which narrows the ground state's gap by 0.22 eV.", "As the Fermi level rises through the gap, the defect's charge goes from 0 to −1. (0/−1) is shallow: no deeper state of its hole was found, and a hydrogen-like model with a calculated band mass of 0.31 free-electron masses binds it by roughly 0.018 eV. No positive state was found to be stable in the gap.", "Counting from the valence-band top, the study from r²SCAN+rVV10's energies, in the same gap, has (0/−1) shallow, about 0.018 eV from the valence-band top by a hydrogen-like model.", "At a charge of −1, it has 1 Al at 2.00 Å and 3 In at 2.28 Å, where Sb had 1 Al at 2.67 Å and 3 In at 2.82 Å.", "In HSE06 some of the charge is in a band at a charge of 0, so that state is left out.", "These further numbers aren't settled. A state at a charge of 0 isn't counted, since some of the charge is in a band. If it is counted, then by HSE06's own states, at 0 and −1, (0/−1) lies 0.08 eV above the valence-band top. The energy of so spread a hole depends on the cell. At its one k-point, the perfect crystal's highest filled level lies 0.16 eV below the valence-band top, and the hole gains up to 0.08 eV by exchange with itself."]}, "run_times": {"this_property": ["Our DFT code, r²SCAN single point, 2 runs (8 atoms): 7 s (32 k-points) and 11 s (147 k-points) on 4 vCPUs (AMD EPYC).", "Our DFT code, r²SCAN single point with band energies, 3 runs (8 atoms): from 11 s (5×5×5 k-mesh, bands at 3 k-points) to 20 s (5×5×5 k-mesh, bands at 61 k-points) on 4 vCPUs, summing to 48 s.", "Our DFT code, HSE06 single point with band energies (8 atoms, 75 k-points, bands at 1 k-point): 52 s on 16 vCPUs (AMD EPYC).", "Our DFT code, r²SCAN DFPT Γ-point phonons, permittivity and Born charges with their ground state (8 atoms, 147 k-points, further k-points of its own for the field's response): 71 s on 16 vCPUs (AMD EPYC).", "pydefect, finite-size charge corrections, 9 runs: 2 to 3 s each on 4 vCPUs, summing to 22 s.", "Its runs, timed or not, include those on the perfect crystal, and the semilocal search for the defect's structures."]}}